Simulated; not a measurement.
{"subject": "Diffusion of one H adatom on graphene", "series": ["Adatoms on graphene, in which the adatom changes", "H adatoms on free-standing monolayers, in which the monolayer changes"], "substrate": "The cell has C₅₀ and one adatom, in 12.27 × 12.27 Å at 60°, and is 15.5 Å high. The sheet is free-standing, with no atom held, and its unstrained r²SCAN+rVV10 lattice constant is 2.455 Å. The clean slab was relaxed in each semilocal method, also from one random shake, which found nothing lower by over 0.02 eV.", "method": {"r²SCAN+rVV10": "Plane-wave PAW in the DFT code, with a cutoff of 510 eV (the middle of a smooth one), 4 × 4 k-points centred on Γ, Gaussian smearing of 0.05 eV extrapolated to zero, and a dipole correction. Spin is collinear, with a free moment. Each site and saddle is converged to 0.03 eV/Å on DFT's own forces, and each saddle's DFT curvature along its path is negative or nearly zero, unless a doubt says otherwise. Forces had an SCF tolerance of 1e-6 eV an atom, which is looser than the default. Each energy had the default, and the program's search for lower electronic states.", "rev-vdW-DF2": "Converged in the same way at its own lattice constant (+0.4%), with a cutoff of 510 eV. r²SCAN+rVV10's points didn't give its barriers, so it had a search of its own, from those paths.", "PBEsol": "Converged in the same way at its own lattice constant (+0.2%), with a cutoff of 510 eV. r²SCAN+rVV10's points didn't give its barriers, so it had a search of its own, from those paths.", "search": "The learned potential PET-MAD-S v1.6.0, corrected to this case's 14 r²SCAN+rVV10 points, proposed the structures. From 4 unlike places it found 1 site and traced 1 path between sites. Exchange with the surface's atoms isn't covered. Every energy here is DFT's, but which sites a saddle joins, and the stability of each point in other directions, rest on that corrected potential.", "left_out": "The energies have no zero-point or thermal part, and no spin–orbit coupling. The cell is neutral, and the surface has no defects but those named."}, "known_errors": ["Against 87 measured barriers on flat faces, mostly of metals, r²SCAN+rVV10's median error is 26% (0.08 eV), more often too high than too low, which misses our mark of 20%. Between cases that share an adatom or a substrate and differ by over 0.1 eV, it has the right order in 169 of 186 pairs, with a mean error of 47% of the mean difference. The measurements have errors too, and those of different laboratories sometimes differ severalfold. Only 9 of them aren't on metals (Ge(001), Si(001), TiO2(110), graphene), and there the median error is 31% (0.09 eV), or 26% in PBEsol.", "Against 26 measured adsorption energies of metal atoms, nearly all on metals, r²SCAN+rVV10's median error is 26% (0.53 eV; always guessing the measured median gives 15%), and it binds too strongly in 21. That misses our mark of 10%.", "A harder search from other starts, begun on another potential, was made for 10 random cases of this sort. It changed 1 of 8 barriers by over 0.03 eV (+0.03 eV), and 1 more had a value in only one of the searches. Rearranged structures are only met by chance, and it met one over 0.1 eV below the usual search's lowest in none of those cases. In one its lowest site was 0.4 eV (15%) higher.", "In 5 random cases on sheets, a wider cell changed barriers by a mean of 0.01 eV (2% of their mean size) and at most 0.02 eV, and adsorption energies by a mean of 0.03 eV (1% of their mean size) and at most 0.08 eV. In 1 case the larger cell gave no barrier."], "meanings": "An adsorption energy is from the clean slab and the free atom, and is negative where the atom binds. A barrier for hopping is the highest saddle on the lowest route that was found from the adatom's lowest site to a copy of it, less that site's energy. A structure counts as rearranged, and not as a site, if an atom of the slab has left its place, or if the adatom lies over 2 Å below where it would touch the slab from above (by covalent radii).", "energies_eV": {"adsorption energy": {"r²SCAN+rVV10": -0.875, "rev-vdW-DF2": -0.962, "PBEsol": -0.938}}, "not_found": ["r²SCAN+rVV10 has no barrier for hopping in the easiest direction, as it didn't converge on a saddle at the top of the path.", "rev-vdW-DF2 has no barrier for hopping in the easiest direction, as it didn't converge on a saddle at the top of the path.", "PBEsol has no barrier for hopping in the easiest direction, as it didn't converge on a saddle at the top of the path."], "agreement_between_methods": ["The adsorption energy spans 0.087 eV among these 3 methods, or 9% of their mean size.", "They agree on the sign of each energy that more than one of them gives."], "sites_and_saddles_in_r²SCAN+rVV10": {"lowest site": {"place": "the site above C", "nearest_neighbours_A": "1 C at 1.12", "height_over_the_clean_slab's_outermost_atom_A": 1.61, "most_displaced_atom_of_the_slab": "C, by 0.49 Å", "adatom's_Bader_charge_e": 0.04, "adatom's_Hirshfeld_moment_muB": 0.06, "cell's_moment_muB": 1.0, "change_in_the_work_function_eV": -0.17, "atoms_around_the_adatom_A": "H 0.00 0.00 0.00; C 0.00 0.00 -1.12; C 1.26 0.73 -1.47; C 0.00 -1.45 -1.47; C -1.26 0.73 -1.47; C 2.46 0.01 -1.55; C -1.22 -2.13 -1.55; C 1.24 2.12 -1.55; C 1.22 -2.13 -1.55; C -2.46 0.01 -1.55; C -1.24 2.12 -1.55; C 2.46 -1.42 -1.54; C -2.46 -1.42 -1.54; C 0.00 2.84 -1.54; C 3.69 0.71 -1.64; C 2.46 2.84 -1.64; C -1.23 -3.55 -1.64; C 1.22 -3.55 -1.64; C -3.69 0.71 -1.64; C -2.46 2.84 -1.64"}}, "in_the_other_searches": {"rev-vdW-DF2": {"lowest site": {"place": "the site above C", "nearest_neighbours_A": "1 C at 1.13", "size_of_the_adatom's_moment_muB": 0.05}}, "PBEsol": {"lowest site": {"place": "the site above C", "nearest_neighbours_A": "1 C at 1.13", "size_of_the_adatom's_moment_muB": 0.05}}}, "clean_surface": {"work_function_eV": {"r²SCAN+rVV10": 4.27, "rev-vdW-DF2": 4.4, "PBEsol": 4.31}}, "free_atom": {"moment_muB": {"r²SCAN+rVV10": 1.0, "rev-vdW-DF2": 1.0, "PBEsol": 1.0}}, "run_times": ["r²SCAN+rVV10 scan of a sheet's lattice constant in the DFT code (2 atoms): 6 s on 8 vCPUs (AMD EPYC).", "r²SCAN+rVV10 relaxation of a clean slab (50 atoms): 67 s on 16 vCPUs (AMD EPYC).", "search for sites and paths on the learned potential PET-MAD-S v1.6.0 (51 atoms): 49 s on 8 vCPUs (AMD EPYC).", "r²SCAN+rVV10 single points that steer the search in the DFT code, 2 runs (51 atoms): 44 to 445 s each on 16 vCPUs (Intel Xeon).", "search for sites and paths on the learned potential PET-MAD-S v1.6.0, corrected to the DFT points so far, 11 runs (51 atoms): 48 to 88 s each on 8 vCPUs (AMD EPYC, Intel Xeon).", "r²SCAN+rVV10 points that settle a minimum, and its search for lower states, in the DFT code (51 atoms): 138 s on 16 vCPUs (AMD EPYC).", "r²SCAN+rVV10 points that settle a saddle, and its search for lower states, in the DFT code, 2 runs (51 atoms): 436 to 472 s each on 16 vCPUs (Intel Xeon).", "r²SCAN+rVV10 single point of a clean slab, with the search for lower states, in the DFT code (50 atoms): 67 s on 16 vCPUs (AMD EPYC).", "r²SCAN+rVV10 states of a free atom in the DFT code (1 atoms): 43 s on 8 vCPUs (AMD EPYC).", "rev-vdW-DF2 scan of a sheet's lattice constant in the DFT code (2 atoms): 8 s on 8 vCPUs (AMD EPYC).", "rev-vdW-DF2 relaxation of a clean slab, 2 runs (50 atoms): 6 to 47 s each on 16 vCPUs (AMD EPYC).", "rev-vdW-DF2 single point of a clean slab, with the search for lower states, in the DFT code (50 atoms): 53 s on 16 vCPUs (AMD EPYC 9R45).", "rev-vdW-DF2 states of a free atom in the DFT code (1 atoms): 23 s on 8 vCPUs (AMD EPYC).", "rev-vdW-DF2 points that settle a minimum, and its search for lower states, in the DFT code (51 atoms): 123 s on 16 vCPUs (AMD EPYC).", "rev-vdW-DF2 single points that steer the search in the DFT code, 2 runs (51 atoms): 25 to 53 s each on 16 vCPUs (AMD EPYC).", "rev-vdW-DF2 points that settle a saddle, and its search for lower states, in the DFT code, 2 runs (51 atoms): 206 to 544 s each on 16 vCPUs (AMD EPYC).", "PBEsol scan of a sheet's lattice constant in the DFT code (2 atoms): 5 s on 8 vCPUs (AMD EPYC).", "PBEsol relaxation of a clean slab, 2 runs (50 atoms): 5 to 38 s each on 16 vCPUs (AMD EPYC).", "PBEsol single point of a clean slab, with the search for lower states, in the DFT code (50 atoms): 57 s on 16 vCPUs (Intel Xeon).", "PBEsol states of a free atom in the DFT code (1 atoms): 8 s on 8 vCPUs (AMD EPYC).", "PBEsol points that settle a minimum, and its search for lower states, in the DFT code (51 atoms): 192 s on 16 vCPUs (Intel Xeon).", "PBEsol single points that steer the search in the DFT code (51 atoms): 51 s on 16 vCPUs (Intel Xeon).", "PBEsol points that settle a saddle, and its search for lower states, in the DFT code, 2 runs (51 atoms): 187 to 469 s each on 16 vCPUs (AMD EPYC)."]}